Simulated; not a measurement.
{"formula": "CoNiGa2", "space_group": "Cmcm", "property": "electric field gradients and quadrupole couplings", "method": {"name": "r²SCAN", "program": "our DFT code", "known_error": "In our tests on 74 crystals, none a known magnet or with a U, 83 quadrupole couplings lay typically 10% from the measured ones, but small ones can be far off, and in four salts with nearly degenerate d orbitals Fe's Mössbauer splittings were mostly 1.6 to 3 times too large."}, "notes": ["The gradients are for atoms at rest. Vzz is the tensor's principal value of largest size. A coupling is the size of eQVzz/h, for the isotope's tabulated quadrupole moment Q (Stone, IAEA, INDC(NDS)-0833, 2021).", "The gradient at Ni is less sure than the known error says. In our repeats of gradients over 0.3 × 10²¹ V/m² that passed our other checks, our DFT code's and VASP's sizes differed by over a quarter at 17 of 48 sites of Ni and 12 of 44 of Ir, against 4% of all others.", "The gradients are those of the magnetic state, whose order, uneven filling of the orbitals or slight distortion can give a site a gradient or an asymmetry that the structure's symmetry forbids. Where it makes a site's atoms differ, the largest is given. An NQR line leaves out the hyperfine field of that order, which would split it.", "The remaining notes are on the crystal's structure and ground state.", "r²SCAN puts the magnetic metals Cr, Fe and Co too low in energy beside many of their compounds, so one that has been made can seem unstable, most of all where that element is among its competing phases.", "r²SCAN can give a metal moments that are too large, or that the real one lacks, and can choose the wrong order."], "caution": "Some of these results are doubtful; see the notes after them.", "structure": {"cell": {"a": 5.734, "b": 8.144, "c": 4.082}, "sites": [["Co", "4c", 0, 0.1277, 0.25], ["Ni", "4c", 0, 0.6249, 0.25], ["Ga", "8g", 0.2524, 0.3762, 0.25]], "relaxed_in": "r²SCAN", "starting_structure": "a calculated one from the Open Quantum Materials Database"}, "values": {"sites": {"Co": {"Vzz_1e21_V_per_m2": -0.27, "asymmetry": 0.19, "isotope": "59Co", "quadrupole_coupling_size_MHz": 2.76, "highest_NQR_line_MHz": 0.59}, "Ni": {"Vzz_1e21_V_per_m2": -0.19, "asymmetry": 0.77, "isotope": "61Ni", "quadrupole_coupling_size_MHz": 0.737, "highest_NQR_line_MHz": 0.403}, "Ga": {"Vzz_1e21_V_per_m2": 0.64, "asymmetry": 0.8, "Vzz_axis": "at 13° to its shortest bond (to Ni)", "isotope": "69Ga", "quadrupole_coupling_size_MHz": 2.65, "highest_NQR_line_MHz": 1.46}}}, "ground_state": {"method": "r²SCAN", "program": "our DFT code", "energy_above_hull_meV_per_atom": 35, "magnetic_order": "ferromagnetic"}, "notes_on_the_results": {"notes": ["By Löwdin's projections, Ga's p orbital along the axis of Vzz holds 0.83 electrons, and the two across it 0.83 each on average. These counts move charge from anions to cations, so they compare only between sites with like neighbours, and to about 0.03 electron. In our tests an imbalance of under 0.2 electron followed the gradient poorly.", "At Co and Ni, a coarser mesh of k-points may change the gradient by up to a quarter, or by 0.04 × 10²¹ V/m² where it is small."]}, "run_times": {"this_property": ["Our DFT code, r²SCAN single point with electric field gradients, 2 runs (8 atoms, spin-polarised): 90 s (1,936 k-points) and 3.0 min (3,920 k-points) on 16 vCPUs (Intel Xeon).", "Our DFT code, r²SCAN single point (8 atoms, 864 k-points, spin-polarised): 47 s on 16 vCPUs (Intel Xeon).", "Together these used 85 vCPU-minutes."]}}